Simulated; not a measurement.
{"material": "Cmcm Pd₃Te₂(021) on Pnma TiSi(110)", "family": "joints between two conductors", "design": {"substrate": "TiSi", "film": "Pd3Te2", "fit": 1}, "method": "One abrupt interface between two stoichiometric slabs in vacuum, at 0 K, with the film strained to the substrate. Indices are on the axes of each space group's standard setting. Each crystal was relaxed beforehand in r²SCAN+rVV10 in VASP. The learned potential PET-MAD ranked its faces and endings, and with D3 chose the arrangement, and but for magnetic metals and some other magnets set the film's thinning and inner displacements and each slab's far face, which DFT holds as they are. r²SCAN+rVV10 in our DFT code (PAW, 480 eV, dipole correction) relaxed up to 6 Å on each side of the interface, and the same atoms of each slab alone, for up to three pairs of endings. The values are those of the pair with the highest work of separation less the cost of its two cuts, which is the potential's less what the bare slabs gain in DFT.", "check_against_measurements": {"summary": "The works were compared with published values for 30 pairs. The 6 pairs of solid elements, whose values rest on estimated surface energies, were 0.27 J/m² off (root mean square), but the 24 of a metal on a carbide, nitride or boride, mostly measured as liquid drops and then raised by 28% (the median by which the solid metals' calculated surface energies exceed their liquids' measured surface tensions), were 1.3 J/m² too high on average, and their differences hardly beat predicting none (1.15 against 1.26 J/m²). The work functions of 41 faces, nearly all of elements, were 0.31 eV off, and 0.11 eV too low on average. Works between other compounds, and the distance, are unchecked. About a fifth of the library was added after this comparison: most of its magnets, ordered alloys and semimetals, every crystal of over 24 atoms, and those with Pr, Nd or a noble gas.", "properties": {"work of separation": {"bar": "missed, with an error in a change of 1.18 J/m², against a bar of 0.45 and 1.44 for predicting no change", "least_change_taken_as_resolved": "1.45 J/m²"}, "contact potential": {"bar": "missed, with an error in a change of 0.41 eV, against a bar of 0.30 and 0.82 for predicting no change", "least_change_taken_as_resolved": "0.45 eV"}}}, "warnings": ["Nothing tests how far the two crystals would react in time, or whether this interface could be grown. Other faces, endings or oxygen contents can give very different values."], "caution": "Some of these results are doubtful; see the notes after them.", "substrate": {"formula": "TiSi", "space_group": "Pnma", "lattice_lengths_A": [6.5, 3.627, 4.988], "face": "(110)", "cells_in_the_ending": 1, "outer_planes_before_relaxing": "Si, Ti at 0.4 Å, Ti at 0.9 Å, Si₂ at 1.4 Å (the cut goes through a plane of Si₂, and leaves it partly filled, with Si)", "on_the_relaxed_bare_face": "each element's outermost atom lies at a depth of 0.0 Å for Si and 0.6 Å for Ti", "bare_work_function_eV": 4.38}, "film": {"formula": "Pd3Te2", "space_group": "Cmcm", "lattice_lengths_A": [3.875, 12.691, 7.969], "face": "(021)", "cells_in_the_ending": 1, "outer_planes_before_relaxing": "Pd₂Te, Pd at 1.0 Å, Te at 1.6 Å, Pd at 2.1 Å", "on_the_relaxed_bare_face": "each element's outermost atom lies at a depth of 0.0 Å for Te and 0.6 Å for Pd", "note": "The lattice lengths are the unstrained crystal's, and the bare levels the strained film's.", "bare_work_function_eV": 4.82}, "fit": "4 cells of Pd₃Te₂(021) on 4 of TiSi(110), with [100] along [1-10], in 148.5 Å² and 248 atoms; the film is strained by −2.1% and −4.0% in the plane and +4.2% along its normal", "values": {"work_of_separation_J_per_m2": 2.39, "shortest_distance_across_A": 2.3, "contact_potential_eV": 0.44}, "standard_errors": {"work_of_separation_J_per_m2": 0.04, "contact_potential_eV": 0.13, "shortest_distance_across_A": 0.01}, "definitions": {"work_of_separation_J_per_m2": "The energy to part the interface into two relaxed slabs, with the film still strained.", "shortest_distance_across_A": "The shortest distance between an atom of the substrate and one of the film.", "contact_potential_eV": "The film's work function less the substrate's, on the bare faces that join.", "standard_errors": "Rough allowances for tied endings, a field in a slab, charge in r²SCAN's bands or a semimetal's gap on the k-mesh. They aren't statistical, and leave out the method's own error."}, "search": ["the learned potential PET-MAD, with D3's dispersion, relaxed 120 placings of 6 pairs of endings, and has a work of separation of 2.63 J/m² for this one", "TiSi ends, before relaxing and in one cell of its face, in Si, Ti at 0.4 Å, Ti at 0.9 Å, Si₂ at 1.4 Å (the cut goes through a plane of Si₂, and leaves it partly filled, with Si)", "Pd₃Te₂ ends, before relaxing and in one cell of its face, in Pd₂Te, Pd at 1.0 Å, Te at 1.6 Å, Pd at 2.1 Å"], "other_endings": ["in the same DFT with TiSi ending in Ti, Si₂ at 0.6 Å, Ti at 1.1 Å, Ti at 1.6 Å, which ranks 0.01 J/m² behind: contact potential +0.71 eV and work of separation 2.31 J/m², with a bare work function of 4.11 eV for TiSi and Pd–Si nearest across (its joined cell's furthest atom, of Pd, moved 2.05 Å; less sure, for a rearranged joined cell and a rearranged bare slab)", "in the same DFT with Pd₃Te₂ ending in PdTe, Pd at 0.8 Å, Te at 1.3 Å, Pd at 1.9 Å (the cut goes through a plane of Pd₂Te, and leaves it partly filled, with PdTe), which ranks 0.17 J/m² behind: contact potential +0.50 eV and work of separation 2.17 J/m², with a bare work function of 4.87 eV for Pd₃Te₂ and Pd–Si nearest across (its joined cell's furthest atom, of Pd, moved 2.68 Å; less sure, for a rearranged joined cell and the start of a reaction or of mixing)", "another pair of endings ties with the first, in this ranking or in the potential's alone, so its values could have come first"], "bonding": "shortest distance across 2.30 Å (Pd–Si, the film's atom first); contacts within 1.17 times their covalent radii and 0.7 Å of both atoms' shortest: Pd–Si 12.1 per nm² at 2.30–2.79 Å, Te–Si 1.3 per nm² at 2.57–2.70 Å, Pd–Ti 12.8 per nm² at 2.57–3.15 Å, Te–Ti 6.1 per nm² at 2.81–3.11 Å", "structure": {"cell_A": [[0.0, 7.443, 0.0], [-19.952, 0.0, 0.0], [0.0, 0.0, 40.96]], "symbols": "Si Ti Ti Si Si Ti Ti Si Si Ti Ti Si Si Ti Ti Si Si Ti Ti Si Si Ti Ti Si Si Ti Ti Si Si Ti Ti Si Si Ti Ti Si Si Ti Ti Si Si Ti Ti Si Si Ti Ti Si Si Ti Ti Si Si Ti Ti Si Si Ti Ti Si Si Ti Ti Si Si Ti Ti Si Si Ti Ti Si Si Ti Ti Si Si Ti Ti Si Si Ti Ti Si Si Ti Ti Si Si Ti Ti Si Si Ti Ti Si Si Ti Ti Si Si Ti Ti Si Si Ti Ti Si Si Ti Ti Si Si Ti Ti Si Si Ti Ti Si Si Ti Ti Si Si Ti Ti Si Te Pd Te Pd Pd Te Pd Pd Te Pd Te Pd Te Pd Pd Te Pd Pd Te Pd Te Pd Te Pd Pd Te Pd Pd Te Pd Te Pd Te Pd Pd Te Pd Pd Te Pd Te Pd Te Pd Pd Te Pd Pd Te Pd Te Pd Te Pd Pd Te Pd Pd Te Pd Te Pd Te Pd Pd Te Pd Pd Te Pd Te Pd Te Pd Pd Te Pd Pd Te Pd Te Pd Te Pd Pd Te Pd Pd Te Pd Te Pd Te Pd Pd Te Pd Pd Te Pd Te Pd Te Pd Pd Te Pd Pd Te Pd Te Pd Te Pd Pd Te Pd Pd Te Pd", "substrate_atoms": 128, "positions_from_the_learned_potential_A": [[-13.13, 0.61, 6.52], [-10.61, 0.01, 7.14], [-14.36, 2.75, 7.64], [-11.83, 2.14, 7.72], [-14.33, 5.26, 7.99], [-11.87, 4.51, 8.65], [-13.11, 7.36, 9.05], [-10.7, 6.59, 9.47], [-13.15, 2.37, 9.78], [-10.6, 1.62, 10.15], [-14.32, 4.51, 10.59], [-11.73, 3.75, 11.06], [-14.24, 6.96, 11.32], [-11.84, 6.2, 11.74], [-13.11, 1.63, 12.2], [-10.7, 0.88, 12.61], [-13.19, 4.1, 12.89], [-10.62, 3.35, 13.31], [-14.33, 6.21, 13.77], [-11.75, 5.46, 14.2], [-14.24, 1.22, 14.45], [-11.83, 0.47, 14.87], [-13.09, 3.35, 15.32], [-10.67, 2.62, 15.73], [-13.22, 5.79, 16.05], [-10.65, 5.05, 16.51], [-14.35, 0.5, 16.86], [-11.89, 7.22, 17.32], [-14.28, 3.02, 17.55], [-11.9, 2.2, 17.86], [-13.09, 5.06, 18.51], [-10.75, 4.09, 19.12], [-8.14, 0.61, 6.52], [-5.63, 0.01, 7.14], [-9.37, 2.75, 7.64], [-6.84, 2.14, 7.72], [-9.34, 5.26, 7.99], [-6.88, 4.51, 8.65], [-8.12, 7.36, 9.05], [-5.71, 6.59, 9.47], [-8.16, 2.37, 9.78], [-5.62, 1.62, 10.15], [-9.33, 4.51, 10.59], [-6.74, 3.75, 11.06], [-9.25, 6.96, 11.32], [-6.85, 6.2, 11.74], [-8.12, 1.63, 12.2], [-5.71, 0.88, 12.61], [-8.2, 4.1, 12.89], [-5.63, 3.35, 13.31], [-9.34, 6.21, 13.78], [-6.77, 5.46, 14.21], [-9.25, 1.22, 14.47], [-6.85, 0.47, 14.87], [-8.13, 3.36, 15.35], [-5.73, 2.6, 15.76], [-8.24, 5.78, 16.08], [-5.65, 5.04, 16.52], [-9.37, 0.48, 16.92], [-6.86, 7.21, 17.3], [-9.3, 2.92, 17.68], [-6.88, 2.2, 18.03], [-8.15, 5.05, 18.55], [-5.71, 4.32, 19.1], [-3.15, 0.61, 6.52], [-0.64, 0.01, 7.14], [-4.39, 2.75, 7.64], [-1.85, 2.14, 7.72], [-4.36, 5.26, 7.99], [-1.9, 4.51, 8.65], [-3.14, 7.36, 9.05], [-0.72, 6.59, 9.47], [-3.17, 2.37, 9.78], [-0.63, 1.62, 10.15], [-4.34, 4.51, 10.59], [-1.76, 3.75, 11.06], [-4.26, 6.96, 11.32], [-1.86, 6.2, 11.74], [-3.13, 1.63, 12.2], [-0.72, 0.88, 12.61], [-3.22, 4.1, 12.89], [-0.64, 3.35, 13.31], [-4.36, 6.21, 13.77], [-1.78, 5.47, 14.2], [-4.27, 1.23, 14.47], [-1.86, 0.48, 14.91], [-3.16, 3.36, 15.37], [-0.72, 2.63, 15.72], [-3.25, 5.82, 16.04], [-0.66, 5.07, 16.47], [-4.4, 0.48, 16.9], [-1.91, 7.22, 17.39], [-4.36, 2.92, 17.69], [-1.93, 2.24, 17.9], [-3.17, 5.11, 18.47], [-0.76, 4.2, 18.96], [-18.12, 0.61, 6.52], [-15.6, 0.01, 7.14], [-19.35, 2.75, 7.64], [-16.82, 2.14, 7.72], [-19.32, 5.26, 7.99], [-16.86, 4.51, 8.65], [-18.1, 7.36, 9.05], [-15.68, 6.59, 9.47], [-18.14, 2.37, 9.78], [-15.59, 1.62, 10.15], [-19.31, 4.51, 10.59], [-16.72, 3.75, 11.06], [-19.23, 6.96, 11.32], [-16.82, 6.2, 11.74], [-18.1, 1.63, 12.2], [-15.69, 0.88, 12.61], [-18.18, 4.1, 12.89], [-15.6, 3.35, 13.31], [-19.32, 6.21, 13.77], [-16.74, 5.46, 14.2], [-19.23, 1.23, 14.47], [-16.82, 0.46, 14.9], [-18.1, 3.37, 15.33], [-15.69, 2.61, 15.72], [-18.2, 5.81, 16.05], [-15.64, 5.05, 16.51], [-19.34, 0.5, 16.9], [-16.85, 7.2, 17.4], [-19.26, 2.96, 17.62], [-16.85, 2.21, 17.91], [-18.02, 5.02, 18.45], [-15.6, 4.26, 19.13], [-7.74, 1.33, 34.44], [-9.41, 6.92, 33.51], [-4.34, 6.92, 33.61], [-12.52, 6.91, 33.08], [-6.82, 6.92, 32.53], [-10.79, 1.33, 32.15], [-4.72, 1.34, 31.42], [-9.1, 6.91, 30.63], [-7.21, 1.33, 30.59], [-12.0, 6.92, 30.32], [-3.84, 6.92, 29.45], [-5.6, 1.34, 28.46], [-10.41, 6.9, 28.25], [-8.5, 1.31, 28.17], [-12.95, 6.95, 27.35], [-6.86, 6.93, 26.84], [-10.75, 1.32, 26.31], [-5.22, 1.38, 25.5], [-3.32, 6.95, 25.41], [-8.06, 1.21, 25.18], [-9.99, 6.92, 24.34], [-11.77, 1.66, 23.2], [-6.51, 1.37, 22.92], [-4.98, 6.94, 21.84], [-9.06, 1.86, 22.01], [-12.99, 3.54, 21.54], [-5.64, 6.65, 19.18], [-11.31, 1.77, 20.3], [-8.24, 0.4, 19.77], [-3.1, 0.26, 19.5], [-17.72, 6.92, 34.44], [-19.39, 5.06, 33.51], [-14.32, 5.05, 33.61], [-2.54, 5.05, 33.08], [-16.8, 5.05, 32.53], [-0.82, 6.92, 32.15], [-14.69, 6.92, 31.42], [-19.08, 5.05, 30.63], [-17.18, 6.91, 30.59], [-2.03, 5.06, 30.32], [-13.81, 5.06, 29.45], [-15.58, 6.92, 28.46], [-0.43, 5.03, 28.25], [-18.48, 6.89, 28.17], [-2.98, 5.08, 27.35], [-16.83, 5.06, 26.84], [-0.77, 6.9, 26.31], [-15.2, 6.96, 25.5], [-13.29, 5.09, 25.41], [-18.06, 7.06, 25.17], [-19.79, 5.06, 24.46], [-1.66, 6.65, 23.31], [-16.33, 7.18, 23.03], [-14.44, 5.31, 23.07], [-18.97, 7.22, 22.4], [-2.91, 1.23, 22.06], [-16.47, 5.29, 21.2], [-0.5, 6.52, 19.12], [-19.1, 4.96, 21.0], [-15.34, 6.67, 19.1], [-7.74, 5.06, 34.44], [-9.41, 3.2, 33.51], [-4.34, 3.19, 33.61], [-12.52, 3.19, 33.08], [-6.82, 3.19, 32.53], [-10.79, 5.05, 32.15], [-4.72, 5.06, 31.42], [-9.1, 3.19, 30.63], [-7.21, 5.05, 30.59], [-12.0, 3.2, 30.32], [-3.84, 3.2, 29.45], [-5.6, 5.06, 28.46], [-10.41, 3.17, 28.25], [-8.5, 5.03, 28.17], [-12.95, 3.22, 27.35], [-6.86, 3.2, 26.84], [-10.75, 5.04, 26.31], [-5.22, 5.1, 25.5], [-3.32, 3.23, 25.41], [-8.1, 5.11, 25.17], [-9.77, 3.1, 24.38], [-11.63, 4.81, 23.45], [-6.41, 5.12, 23.05], [-4.59, 3.2, 22.91], [-10.55, 6.85, 21.82], [-13.06, 7.12, 20.68], [-6.81, 3.3, 20.87], [-10.59, 6.52, 19.1], [-9.21, 4.49, 21.15], [-4.04, 2.84, 20.04], [-17.72, 3.2, 34.44], [-19.39, 1.33, 33.51], [-14.32, 1.33, 33.61], [-2.54, 1.33, 33.08], [-16.8, 1.33, 32.53], [-0.82, 3.19, 32.15], [-14.69, 3.2, 31.42], [-19.08, 1.33, 30.63], [-17.18, 3.19, 30.59], [-2.03, 1.34, 30.32], [-13.81, 1.34, 29.45], [-15.58, 3.2, 28.46], [-0.43, 1.31, 28.25], [-18.48, 3.17, 28.17], [-2.98, 1.36, 27.35], [-16.83, 1.34, 26.84], [-0.77, 3.18, 26.31], [-15.2, 3.24, 25.5], [-13.29, 1.37, 25.41], [-18.07, 3.07, 25.16], [-0.08, 1.33, 24.32], [-1.73, 3.49, 23.24], [-16.36, 3.33, 23.08], [-14.62, 1.55, 22.29], [-19.03, 2.68, 22.31], [-3.08, 5.17, 21.31], [-16.81, 2.66, 20.49], [-1.22, 2.39, 20.42], [-18.89, 1.07, 19.96], [-14.26, 1.86, 19.54]], "relaxed_positions_A": [[-13.13, 0.61, 6.52], [-10.61, 0.01, 7.14], [-14.36, 2.75, 7.64], [-11.83, 2.14, 7.72], [-14.33, 5.26, 7.99], [-11.87, 4.51, 8.65], [-13.11, 7.36, 9.05], [-10.7, 6.59, 9.47], [-13.15, 2.37, 9.78], [-10.6, 1.62, 10.15], [-14.32, 4.51, 10.59], [-11.73, 3.75, 11.06], [-14.24, 6.96, 11.32], [-11.84, 6.2, 11.74], [-13.11, 1.63, 12.2], [-10.7, 0.88, 12.61], [-13.19, 4.1, 12.89], [-10.62, 3.35, 13.31], [-14.33, 6.23, 13.78], [-11.75, 5.47, 14.22], [-14.24, 1.26, 14.46], [-11.84, 0.49, 14.87], [-13.09, 3.38, 15.35], [-10.67, 2.64, 15.76], [-13.22, 5.84, 16.07], [-10.62, 5.11, 16.52], [-14.34, 0.55, 16.88], [-11.88, 7.25, 17.34], [-14.27, 3.05, 17.62], [-11.91, 2.23, 17.93], [-13.12, 5.12, 18.51], [-10.76, 4.18, 19.1], [-8.14, 0.61, 6.52], [-5.63, 0.01, 7.14], [-9.37, 2.75, 7.64], [-6.84, 2.14, 7.72], [-9.34, 5.26, 7.99], [-6.88, 4.51, 8.65], [-8.12, 7.36, 9.05], [-5.71, 6.59, 9.47], [-8.16, 2.37, 9.78], [-5.62, 1.62, 10.15], [-9.33, 4.51, 10.59], [-6.74, 3.75, 11.06], [-9.25, 6.96, 11.32], [-6.85, 6.2, 11.74], [-8.12, 1.63, 12.2], [-5.71, 0.88, 12.61], [-8.2, 4.1, 12.89], [-5.63, 3.35, 13.31], [-9.34, 6.23, 13.8], [-6.76, 5.46, 14.23], [-9.26, 1.25, 14.48], [-6.85, 0.5, 14.88], [-8.13, 3.39, 15.36], [-5.73, 2.63, 15.79], [-8.21, 5.84, 16.1], [-5.63, 5.09, 16.55], [-9.35, 0.53, 16.96], [-6.83, 7.27, 17.33], [-9.3, 2.97, 17.71], [-6.88, 2.25, 18.06], [-8.15, 5.12, 18.55], [-5.72, 4.33, 19.13], [-3.15, 0.61, 6.52], [-0.64, 0.01, 7.14], [-4.39, 2.75, 7.64], [-1.85, 2.14, 7.72], [-4.36, 5.26, 7.99], [-1.9, 4.51, 8.65], [-3.14, 7.36, 9.05], [-0.72, 6.59, 9.47], [-3.17, 2.37, 9.78], [-0.63, 1.62, 10.15], [-4.34, 4.51, 10.59], [-1.76, 3.75, 11.06], [-4.26, 6.96, 11.32], [-1.86, 6.2, 11.74], [-3.13, 1.63, 12.2], [-0.72, 0.88, 12.61], [-3.22, 4.1, 12.89], [-0.64, 3.35, 13.31], [-4.36, 6.23, 13.78], [-1.78, 5.48, 14.22], [-4.28, 1.27, 14.47], [-1.87, 0.5, 14.92], [-3.15, 3.39, 15.39], [-0.71, 2.66, 15.75], [-3.23, 5.86, 16.07], [-0.65, 5.11, 16.49], [-4.38, 0.54, 16.9], [-1.87, 7.25, 17.41], [-4.34, 2.98, 17.71], [-1.91, 2.26, 17.95], [-3.17, 5.18, 18.51], [-0.75, 4.25, 18.98], [-18.12, 0.61, 6.52], [-15.6, 0.01, 7.14], [-19.35, 2.75, 7.64], [-16.82, 2.14, 7.72], [-19.32, 5.26, 7.99], [-16.86, 4.51, 8.65], [-18.1, 7.36, 9.05], [-15.68, 6.59, 9.47], [-18.14, 2.37, 9.78], [-15.59, 1.62, 10.15], [-19.31, 4.51, 10.59], [-16.72, 3.75, 11.06], [-19.23, 6.96, 11.32], [-16.82, 6.2, 11.74], [-18.1, 1.63, 12.2], [-15.69, 0.88, 12.61], [-18.18, 4.1, 12.89], [-15.6, 3.35, 13.31], [-19.32, 6.23, 13.8], [-16.74, 5.47, 14.22], [-19.24, 1.26, 14.48], [-16.81, 0.5, 14.91], [-18.09, 3.39, 15.35], [-15.67, 2.65, 15.75], [-18.19, 5.86, 16.09], [-15.62, 5.09, 16.54], [-19.32, 0.56, 16.96], [-16.83, 7.23, 17.41], [-19.25, 3.01, 17.64], [-16.85, 2.26, 17.94], [-18.02, 5.07, 18.51], [-15.59, 4.28, 19.18], [-7.71, 1.36, 34.5], [-9.38, 6.94, 33.57], [-4.31, 6.94, 33.67], [-12.49, 6.94, 33.15], [-6.79, 6.94, 32.59], [-10.76, 1.36, 32.22], [-4.68, 1.36, 31.49], [-9.07, 6.93, 30.7], [-7.17, 1.35, 30.66], [-11.97, 6.94, 30.38], [-3.8, 6.95, 29.51], [-5.57, 1.36, 28.53], [-10.37, 6.92, 28.32], [-8.47, 1.33, 28.24], [-12.92, 6.97, 27.42], [-6.82, 6.95, 26.9], [-10.71, 1.34, 26.38], [-5.19, 1.4, 25.56], [-3.28, 6.98, 25.48], [-8.05, 1.28, 25.27], [-9.95, 6.95, 24.41], [-11.71, 1.53, 23.31], [-6.5, 1.42, 23.03], [-5.01, 7.01, 21.89], [-9.02, 1.88, 22.09], [-12.98, 3.43, 21.71], [-5.62, 6.66, 19.2], [-11.3, 1.79, 20.38], [-8.27, 0.41, 19.85], [-3.09, 0.36, 19.49], [-17.68, 6.94, 34.5], [-19.35, 5.08, 33.57], [-14.28, 5.08, 33.67], [-2.51, 5.08, 33.15], [-16.76, 5.08, 32.59], [-0.78, 6.94, 32.22], [-14.66, 6.94, 31.49], [-19.04, 5.07, 30.7], [-17.15, 6.94, 30.66], [-1.99, 5.08, 30.38], [-13.78, 5.08, 29.51], [-15.55, 6.95, 28.53], [-0.4, 5.06, 28.32], [-18.44, 6.91, 28.24], [-2.94, 5.11, 27.42], [-16.8, 5.09, 26.9], [-0.74, 6.93, 26.38], [-15.16, 6.98, 25.56], [-13.26, 5.12, 25.48], [-18.04, 7.01, 25.27], [-19.85, 5.11, 24.51], [-1.73, 6.67, 23.31], [-16.35, 7.13, 23.1], [-14.43, 5.3, 23.09], [-19.0, 7.19, 22.44], [-2.93, 1.28, 22.08], [-16.51, 5.27, 21.27], [-0.51, 6.57, 19.22], [-19.15, 4.94, 21.08], [-15.4, 6.7, 19.16], [-7.71, 5.08, 34.5], [-9.38, 3.22, 33.57], [-4.31, 3.22, 33.67], [-12.49, 3.22, 33.15], [-6.79, 3.22, 32.59], [-10.76, 5.08, 32.22], [-4.68, 5.08, 31.49], [-9.07, 3.21, 30.7], [-7.17, 5.08, 30.66], [-11.97, 3.22, 30.38], [-3.8, 3.22, 29.51], [-5.57, 5.09, 28.53], [-10.37, 3.2, 28.32], [-8.47, 5.05, 28.24], [-12.92, 3.25, 27.42], [-6.82, 3.23, 26.9], [-10.71, 5.07, 26.38], [-5.19, 5.12, 25.56], [-3.28, 3.25, 25.48], [-8.1, 5.09, 25.25], [-9.78, 3.13, 24.41], [-11.62, 4.92, 23.49], [-6.42, 5.17, 23.14], [-4.59, 3.26, 22.99], [-10.4, 6.84, 21.85], [-13.07, 7.13, 20.72], [-6.79, 3.31, 20.94], [-10.63, 6.62, 19.16], [-9.22, 4.47, 21.12], [-4.01, 2.91, 20.09], [-17.68, 3.22, 34.5], [-19.35, 1.36, 33.57], [-14.28, 1.36, 33.67], [-2.51, 1.36, 33.15], [-16.76, 1.36, 32.59], [-0.78, 3.22, 32.22], [-14.66, 3.22, 31.49], [-19.04, 1.35, 30.7], [-17.15, 3.21, 30.66], [-1.99, 1.36, 30.38], [-13.78, 1.36, 29.51], [-15.55, 3.23, 28.53], [-0.4, 1.34, 28.32], [-18.44, 3.19, 28.24], [-2.94, 1.39, 27.42], [-16.8, 1.37, 26.9], [-0.74, 3.21, 26.38], [-15.16, 3.26, 25.56], [-13.26, 1.39, 25.48], [-18.06, 3.17, 25.25], [-0.01, 1.35, 24.43], [-1.72, 3.47, 23.32], [-16.34, 3.29, 23.15], [-14.58, 1.47, 22.46], [-19.0, 2.65, 22.38], [-3.14, 5.21, 21.37], [-16.81, 2.68, 20.53], [-1.2, 2.41, 20.46], [-18.82, 1.07, 19.98], [-14.28, 1.86, 19.62]], "largest_force_eV_per_A": 0.024}, "notes_on_the_results": {"warnings": ["The joined cell has rearranged, moving an atom of Pd in Pd₃Te₂ by 2.4 Å, and another search could end elsewhere.", "The crystals have begun to react or mix, and the values include that. These atoms have lost at least half of their shortest bonds to their own crystal, and are bonded to the other: 2 Pd of Pd₃Te₂ (from Pd to Si).", "Alone, the slab of Pd₃Te₂ has rearranged, moving an atom of Te by 3.7 Å. Its bare levels are that slab's, and the work is measured against it."]}, "run_times": ["structure search with the learned potential PET-MAD and D3 (248 atoms): 1,397 s on 16 vCPUs (AMD EPYC).", "r²SCAN+rVV10 relaxation of a slab in our DFT code, 7 runs (120 to 248 atoms): 137 to 2,167 s each on 16 vCPUs (AMD EPYC).", "r²SCAN+rVV10 single point of a slab in our DFT code, 3 runs (248 atoms): 377 to 406 s each on 60 vCPUs (Intel Xeon).", "r²SCAN+rVV10 single point of a slab in our DFT code, 4 runs (120 to 128 atoms): 123 to 416 s each on 16 vCPUs (AMD EPYC, Intel Xeon)."]}